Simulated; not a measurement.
{"formula": "C16H12BF4FeNO2", "space_group": "P-1", "property": "relaxed structure and formation energy", "method": {"name": "r²SCAN+rVV10", "program": "dft", "known_error": "On molecular and organic crystals with hydrogen in our tests, none with a Hubbard U, it put 14 formation energies 0.1 eV per atom below their measured enthalpies, and made volumes 5% too small, on average. Its competing phases and elements may have used any of our builds. Put on one zero, their energies agreed within 0.13 meV per atom in nine of ten, but about one magnetic run in fifty ended in another state."}, "notes": ["The hull is built from a list of measured and predicted phases of these elements, in the same method. Most of those were relaxed by a learned potential and then loosely by DFT, which in a few left the potential's cell as it was.", "In our tests the cohesive energies of 22 transition metals missed by 0.4 eV per atom on average, and a compound carries its elements' errors in proportion.", "The formation energy leaves out zero-point energy, which matters with so much hydrogen.", "The cohesive energy is relative to free atoms, and not to free molecules.", "An organic compound can lie far above the hull and still keep, since its bonds change only over high barriers.", "The groups are judged by their atoms' distances, and leave out bonds to metals.", "A label such as H1 counts that element's sites, in the structure's order.", "Our list of phases has no other structure of this formula, so none was compared.", "In a crystal of molecules, the gap in r²SCAN+rVV10 was typically 35 to 45% narrower than by G₀W₀ in our tests."], "structure": {"cell": {"a": 7.7, "b": 9.153, "c": 10.698, "alpha": 89.27, "beta": 78.52, "gamma": 82.22}, "sites": [["N", "2i", 0.2109, 0.1505, 0.2897], ["H", "2i", 0.0457, 0.8422, 0.6018], ["H", "2i", 0.0734, 0.7557, 0.0706], ["H", "2i", 0.0453, 0.1655, 0.6043], ["H", "2i", 0.1497, 0.5092, 0.3217], ["H", "2i", 0.16, 0.4532, 0.554], ["H", "2i", 0.2836, 0.2496, 0.8815], ["H", "2i", 0.3689, 0.3797, 0.0782], ["H", "2i", 0.3595, 0.6356, 0.8564], ["H", "2i", 0.372, 0.1691, 0.6084], ["H", "2i", 0.4117, 0.5161, 0.6434], ["H", "2i", 0.4128, 0.8384, 0.5996], ["H", "2i", 0.4753, 0.1436, 0.1999], ["Fe", "2i", 0.1228, 0.1673, 0.1278], ["B", "2i", 0.3435, 0.7351, 0.2635], ["C", "2i", 0.0021, 0.2864, 0.9927], ["C", "2i", 0.0408, 0.4751, 0.2839], ["C", "2i", 0.049, 0.941, 0.8218], ["C", "2i", 0.074, 0.4067, 0.1622], ["C", "2i", 0.0719, 0.6385, 0.8868], ["C", "2i", 0.0943, 0.155, 0.4018], ["C", "2i", 0.1466, 0.1599, 0.5178], ["C", "2i", 0.132, 0.5029, 0.6484], ["C", "2i", 0.1893, 0.2932, 0.9657], ["C", "2i", 0.2364, 0.3591, 0.0715], ["C", "2i", 0.2492, 0.6089, 0.816], ["C", "2i", 0.2656, 0.0159, 0.053], ["C", "2i", 0.2769, 0.542, 0.6986], ["C", "2i", 0.326, 0.163, 0.5195], ["C", "2i", 0.3849, 0.1506, 0.2914], ["C", "2i", 0.4463, 0.1588, 0.4039], ["O", "2i", 0.1656, 0.0076, 0.7893], ["O", "2i", 0.3515, 0.915, 0.9998], ["F", "2i", 0.1779, 0.8096, 0.245], ["F", "2i", 0.3232, 0.6824, 0.3885], ["F", "2i", 0.3987, 0.618, 0.1755], ["F", "2i", 0.4706, 0.8339, 0.2444]], "relaxed_in": "r²SCAN+rVV10", "before_relaxation": {"source": "a measured one from the Crystallography Open Database", "space_group": "P-1", "cell": {"a": 7.995, "b": 9.542, "c": 10.832, "alpha": 89.32, "beta": 78.41, "gamma": 82.82}, "sites": [["N", "2i", 0.2048, 0.1615, 0.2916], ["H", "2i", 0.0241, 0.8259, 0.5932], ["H", "2i", 0.051, 0.7563, 0.0713], ["H", "2i", 0.0678, 0.173, 0.5953], ["H", "2i", 0.0954, 0.5082, 0.3194], ["H", "2i", 0.1885, 0.4643, 0.5782], ["H", "2i", 0.2729, 0.2672, 0.8923], ["H", "2i", 0.333, 0.39, 0.0861], ["H", "2i", 0.3396, 0.6484, 0.8643], ["H", "2i", 0.3623, 0.1653, 0.5948], ["H", "2i", 0.4041, 0.536, 0.6703], ["H", "2i", 0.4441, 0.8478, 0.5994], ["H", "2i", 0.4536, 0.1461, 0.2162], ["Fe", "2i", 0.1166, 0.1769, 0.1295], ["B", "2i", 0.3384, 0.7367, 0.2588], ["C", "2i", 0.0073, 0.2855, 0.9879], ["C", "2i", 0.0118, 0.4758, 0.2825], ["C", "2i", 0.052, 0.9333, 0.8174], ["C", "2i", 0.0568, 0.4064, 0.1612], ["C", "2i", 0.0757, 0.6434, 0.8939], ["C", "2i", 0.0932, 0.169, 0.4056], ["C", "2i", 0.1476, 0.1692, 0.5196], ["C", "2i", 0.1583, 0.5069, 0.6577], ["C", "2i", 0.187, 0.2991, 0.9678], ["C", "2i", 0.2207, 0.3669, 0.0753], ["C", "2i", 0.2528, 0.6193, 0.8289], ["C", "2i", 0.2597, 0.0284, 0.0526], ["C", "2i", 0.2903, 0.5522, 0.7133], ["C", "2i", 0.3233, 0.1637, 0.5196], ["C", "2i", 0.3754, 0.1535, 0.2927], ["C", "2i", 0.4383, 0.1558, 0.4038], ["O", "2i", 0.1626, 0.0004, 0.7849], ["O", "2i", 0.344, 0.9332, 0.9986], ["F", "2i", 0.1824, 0.8159, 0.2449], ["F", "2i", 0.3187, 0.6759, 0.377], ["F", "2i", 0.3833, 0.6316, 0.1627], ["F", "2i", 0.4696, 0.8245, 0.2427]]}}, "values": {"formation_energy_eV_per_atom": -0.519, "energy_above_hull_meV_per_atom": 219, "cohesive_energy_eV_per_atom": 5.29, "band_gap_eV": 2.77, "gap_is_direct": false, "least_direct_gap_eV": 2.79, "density_g_per_cm3": 1.78, "volume_Å3_per_atom": 9.89, "magnetic_order": "none", "covalent_groups_of_non_metals_per_formula_unit": {"C5H5N": 1, "C9H7": 1, "BF4": 1, "CO": 2}, "dimensions_of_bonding": 0, "is_polar": false, "nearest_neighbours_Å": {"H–C": 1.08, "C–O": 1.15, "N–C": 1.34, "C–C": 1.37, "B–F": 1.4, "Fe–C": 1.74}, "neighbours": {"N": "2 C at 1.34 Å (118° apart) and 1 Fe at 1.98 Å", "H1, H2, H3, H4, H5, H6, H7, H8, H9, H10, H11 and H12": "1 C at 1.08 Å", "Fe": "7 C (2 at 1.74 to 1.76 and 5 at 2.09 to 2.20 Å, the nearest two 92° apart) and 1 N at 1.98 Å [2 more C at 2.90 to 2.91 Å]", "B": "4 F (3 at 1.40 and 1 at 1.41 Å)", "C1, C9 and C10": "1 H at 1.08 Å, 2 C at 1.42 to 1.44 Å (C–C–C 108 to 109°) and 1 Fe at 2.09 Å", "C2, C7, C8, C11, C13, C14 and C16": "1 H at 1.08 Å and 2 C at 1.37 to 1.42 Å (C–C–C 118 to 122°)", "C3 and C12": "1 O at 1.15 Å and 1 Fe at 1.74 to 1.76 Å (O–C–Fe 176 to 178°)", "C4 and C5": "3 C at 1.41 to 1.44 Å and 1 Fe at 2.19 to 2.20 Å", "C6 and C15": "1 H at 1.08 Å, 1 N at 1.34 Å and 1 C at 1.38 Å (N–C–C 122 to 123°)", "O1 and O2": "1 C at 1.15 Å", "F1, F2, F3 and F4": "1 B at 1.40 to 1.41 Å"}, "lowest_mixture_of_other_formulas": [{"formula": "C", "share_of_atoms": 0.387}, {"formula": "NH4BF4", "space_group": "Pnma", "share_of_atoms": 0.27, "formation_energy_eV_per_atom": -1.911, "structure_is_from": "the Materials Project"}, {"formula": "CH4", "space_group": "I-43m", "share_of_atoms": 0.225, "formation_energy_eV_per_atom": -0.258, "structure_is_from": "the Materials Project"}, {"formula": "Fe3O4", "space_group": "Fd-3m", "share_of_atoms": 0.063, "formation_energy_eV_per_atom": -1.677, "structure_is_from": "the Materials Project"}, {"formula": "H2O", "space_group": "R-3", "share_of_atoms": 0.054, "formation_energy_eV_per_atom": -1.067, "structure_is_from": "the Materials Project"}], "energy_above_that_mixture_meV_per_atom": 219}, "measured": ["Measured at 150 K: a = 7.995 Å, b = 9.542 Å, c = 10.832 Å, α = 89.32°, β = 78.41° and γ = 82.82° (Hewison et al., Dalton transactions, 2010; COD 7026118). The relaxed volume is 8.8% smaller. In the measured cell, the relaxed fractional coordinates put every atom but H within 0.26 Å of its measured place, and every H within 0.45 Å. A measured place of H is often rough, above all where it was found with X-rays, which hardly see H and put it too near the atom that it is bonded to."], "notes_on_the_results": {"notes": ["DFT reaches this structure both by itself and after a learned potential has taken the relaxation's first steps. No distortion of lower symmetry was looked for, except any that an order of spins or orbitals brings, so the crystal may be unstable against one.", "Its volume ends 9% smaller than in the measured structure from which it began. The calculation leaves out thermal and zero-point expansion.", "The strongest bonds, judged by their lengths, form separate FeC₁₆O₂NH₁₂ and BF₄ groups, and the shortest contact between those is H–F at 2.10 Å. Between atoms other than H it is C–F at 2.82 Å.", "The formation energy is relative to N₂ molecules, H₂ molecules, ferromagnetic bcc Fe, α-rhombohedral B, graphite, O₂ molecules and F₂ molecules.", "No moments survive from a start with parallel spins.", "The band gap is indirect, from Γ to the zone-boundary point k = (0, 0.5, 0). The least direct gap lies at the zone-boundary point k = (0, 0.5, 0). Here k is in the reciprocal axes of the conventional cell."]}, "run_times": {"relaxation_and_ground_state": ["The learned potential PET-OMat, first guess at the structure, which DFT may not use (74 atoms): 39 s on 4 vCPUs (Intel Xeon).", "r²SCAN+rVV10 single point, 2 runs (74 atoms, 12 k-points, spin-polarised): 12 to 26 s each on 16 vCPUs (AMD EPYC).", "r²SCAN+rVV10 relaxation, 4 runs (74 atoms): from 10 s (18 k-points, 2 steps) to 54 s (60 k-points, 2 steps) on 16 vCPUs, summing to 2.2 min.", "r²SCAN+rVV10 single point with band energies, 2 runs (74 atoms, 18 k-points): 10 s (bands at 15 k-points) and 56 s (bands at 64 k-points) on 16 vCPUs (AMD EPYC).", "Together these used 66 vCPU-minutes."]}}